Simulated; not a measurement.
{"formula": "NbCoRu2", "space_group": "Amm2", "property": "band gap", "method": {"name": "HSE06, without phonons or spin–orbit coupling", "program": "dft", "known_error": "In our tests HSE06 closed several narrow gaps, of up to 0.3 eV, and an optical one of 0.75 eV. A zero can also be false where the real crystal has a lower symmetry."}, "notes": ["The remaining notes are on the crystal's structure and ground state.", "r²SCAN puts the magnetic metals Cr, Fe and Co too low in energy beside many of their compounds, so one that has been made can seem unstable, most of all where that element is among its competing phases.", "r²SCAN can give a metal moments that are too large, or that the real one lacks, and can choose the wrong order."], "structure": {"cell": {"a": 4.328, "b": 5.493, "c": 9.363}, "sites": [["Nb", "2a", 0, 0, 0], ["Nb", "2b", 0.5, 0, 0.3272], ["Co", "4d", 0, 0.241, 0.7536], ["Ru", "2a", 0, 0, 0.5019], ["Ru", "2b", 0.5, 0, 0.8256], ["Ru", "4e", 0.5, 0.2453, 0.5845]], "relaxed_in": "r²SCAN", "starting_structure": "a calculated one, made by putting other elements into a structure from the Materials Project or the Crystallography Open Database and relaxing it with the learned potential PET-OMat"}, "values": {"band_gap_eV": 0.0}, "ground_state": {"method": "r²SCAN", "program": "dft", "energy_above_hull_meV_per_atom": 112, "band_gap_eV": 0.0, "magnetic_order": "antiferromagnetic"}, "run_times": {"this_property": ["HSE06 single point with band energies (16 atoms, 105 k-points, bands at 17 k-points, spin-polarised): 4.1 min on 16 vCPUs (AMD EPYC).", "HSE06 single point (16 atoms, 105 k-points, spin-polarised): 2.6 min on 16 vCPUs (AMD EPYC).", "Together these used 1.8 vCPU-hours."]}}